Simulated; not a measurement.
{"formula": "Cs3AmO2Cl4", "space_group": "C2/c", "property": "electric field gradients and quadrupole couplings", "method": {"name": "r²SCAN+rVV10", "program": "dft", "known_error": "In our tests on 74 crystals, none a known magnet or with a U, 83 quadrupole couplings lay typically 10% from the measured ones, but small ones can be far off, and in four salts with nearly degenerate d orbitals Fe's Mössbauer splittings were mostly 1.6 to 3 times too large."}, "notes": ["The gradients are for atoms at rest. Vzz is the tensor's principal value of largest size. A coupling is the size of eQVzz/h, for the isotope's tabulated quadrupole moment Q (Stone, IAEA, INDC(NDS)-0833, 2021). A site's number counts its element's sites in the structure's order.", "Spin–orbit coupling is left out, which can move the gradients at and beside Am. In our tests it moved some heavy elements' by next to nothing, and Bi's in Bi₂Se₃ by over half.", "The gradients are those of the magnetic state, whose order, uneven filling of the orbitals or slight distortion can give a site a gradient or an asymmetry that the structure's symmetry forbids. Where it makes a site's atoms differ, the largest is given. An NQR line leaves out the hyperfine field of that order, which would split it.", "The remaining notes are on the crystal's structure and ground state.", "Nearly all the compounds of Am from which the hull is built are copies of like elements' compounds, so a missing competing phase is likelier than usual.", "A partly filled 5f shell has several states in r²SCAN, and a calculation can end in one that is up to 0.1 eV per atom above the lowest, with another gap and another ranking of the magnetic orders. In our tests against measurement, r²SCAN bound trivalent americium too weakly, by about 0.8 eV for each Am atom, and tetravalent by 0.4. So it can make americium divalent where it really isn't.", "r²SCAN puts the filled 5f levels of americium too high and the empty ones too low, so the real gap may be much wider than r²SCAN's, as it was by 1.5 to 2 eV in our tests of three dioxides.", "With spin–orbit coupling a gap in r²SCAN+rVV10 is usually too narrow, so it needn't be nearer the real one than the gap without.", "r²SCAN+rVV10 can choose the wrong magnetic order, or give one to a crystal that really has none."], "caution": "The crystal's structure or ground state is in some doubt; see the notes after the results.", "structure": {"cell": {"a": 15.628, "b": 7.101, "c": 12.592, "beta": 117.32}, "sites": [["Cs", "4e", 0, 0.0754, 0.25], ["Cs", "8f", 0.1485, 0.3093, 0.625], ["Am", "4c", 0.25, 0.25, 0], ["O", "8f", 0.1984, 0.1038, 0.868], ["Cl", "8f", 0.0965, 0.1799, 0.0458], ["Cl", "8f", 0.1543, 0.4442, 0.3636]], "relaxed_in": "r²SCAN+rVV10", "starting_structure": "a guess, made by putting other elements into another crystal's structure, with its cell estimated from like compounds, by learned potentials and a fit to DFT's volumes"}, "values": {"sites": {"Cs1": {"Vzz_1e21_V_per_m2": -7.18, "asymmetry": 0.3, "isotope": "133Cs", "quadrupole_coupling_size_MHz": 0.595, "highest_NQR_line_MHz": 0.126}, "Cs2": {"Vzz_1e21_V_per_m2": 2.57, "asymmetry": 0.4, "isotope": "133Cs", "quadrupole_coupling_size_MHz": 0.213, "highest_NQR_line_MHz": 0.045}, "Am": {"Vzz_1e21_V_per_m2": null}, "O": {"Vzz_1e21_V_per_m2": 3.9, "asymmetry": 0.02, "isotope": "17O", "quadrupole_coupling_size_MHz": 2.41, "highest_NQR_line_MHz": 0.724}, "Cl1": {"Vzz_1e21_V_per_m2": 4.02, "asymmetry": 0.56, "Vzz_axis": "towards a neighbouring Am", "isotope": "35Cl", "quadrupole_coupling_size_MHz": 7.94, "highest_NQR_line_MHz": 4.17}, "Cl2": {"Vzz_1e21_V_per_m2": 4.25, "asymmetry": 0.5, "Vzz_axis": "towards a neighbouring Am", "isotope": "35Cl", "quadrupole_coupling_size_MHz": 8.4, "highest_NQR_line_MHz": 4.38}}}, "ground_state": {"method": "r²SCAN+rVV10", "program": "dft", "energy_above_hull_meV_per_atom": 38, "magnetic_order": "ferromagnetic", "kind_of_order_is_decided_in_this_method": false}, "notes_on_the_results": {"notes": ["In 10²¹ V/m², Vzz comes out as +96.9 (asymmetry 0.03) at Am. That isn't given as a value, since the f shell may be partly filled, and this calculation can't be relied on for which of its orbitals are filled.", "By Löwdin's projections, Cl1's p orbital along the axis of Vzz holds 1.76 electrons, and the two across it 1.84 each on average; Cl2's p orbital along the axis of Vzz holds 1.75 electrons, and the two across it 1.83 each on average. These counts move charge from anions to cations, so they compare only between sites with like neighbours, and to about 0.03 electron. In our tests an imbalance of under 0.2 electron followed the gradient poorly.", "The remaining notes are on the crystal's structure and ground state.", "The ground state's moments on americium are the spins alone, without the orbital moments that spin–orbit coupling brings. The real moments on americium, and their order, may be quite different, or they may vanish.", "The magnetic order is undecided, since the lowest states are too close to rank with confidence. The spins lie 7.1 Å or more apart and hardly couple, so they would be paramagnetic at all but the lowest temperatures."]}, "run_times": {"this_property": ["r²SCAN+rVV10 single point with electric field gradients (20 atoms, 100 k-points, spin-polarised): 2.0 min on 16 vCPUs (Intel Xeon).", "r²SCAN+rVV10 single point (20 atoms, 100 k-points, spin-polarised): 2.0 min on 16 vCPUs (Intel Xeon).", "Together these used 63 vCPU-minutes."]}}